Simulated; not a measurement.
{"formula": "Au3Sb", "space_group": "Pm-3m", "property": "band gap", "method": {"name": "HSE06, without phonons or spin–orbit coupling, but for the values that name the coupling", "program": "dft", "known_error": "In our tests HSE06 closed several narrow gaps, of up to 0.3 eV, and an optical one of 0.75 eV. A zero can also be false where the real crystal has a lower symmetry."}, "structure": {"cell": {"a": 4.269}, "sites": [["Au", "3c", 0, 0.5, 0.5], ["Sb", "1a", 0, 0, 0]], "relaxed_in": "r²SCAN", "starting_structure": "a calculated one from the Alexandria database"}, "values": {"band_gap_eV": 0.0, "band_gap_with_spin_orbit_eV": 0.0}, "ground_state": {"method": "r²SCAN", "program": "dft", "energy_above_hull_meV_per_atom": 144, "band_gap_eV": 0.0, "band_gap_with_spin_orbit_eV": 0.0, "magnetic_order": "none"}, "notes_on_the_results": {"notes": ["When HSE06 is made self-consistent with spin–orbit coupling, there is still no gap.", "The remaining notes are on the crystal's structure and ground state.", "Another structure of this formula, one from Alexandria in space group Pnma, lies 74 meV per atom below the crystal."]}, "run_times": {"this_property": ["HSE06 single point with band energies (4 atoms, 256 k-points, bands at 5 k-points): 13 s on 16 vCPUs (Intel Xeon).", "r²SCAN+SOC single point with band energies (4 atoms, 500 k-points, with a search for the band edges over many further k-points): 7 s on 16 vCPUs (Intel Xeon).", "HSE06+SOC single point with band energies (4 atoms, 256 k-points, bands at 4 k-points): 1.8 min on 16 vCPUs (Intel Xeon).", "Together these used 34 vCPU-minutes."]}}